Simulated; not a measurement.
{"material": "amorphous Ti₀.₆Ga₀.₄O₁.₁N₀.₄₇ on GaN", "family": "amorphous insulators on GaN and silicon carbide", "design": {"channel": "GaN", "host": "Ti", "guest": "Ga", "share": 0.4, "nitrogen": 0.3}, "what": "one periodic stack of amorphous Ti₀.₆Ga₀.₄O₁.₁N₀.₄₇ and GaN(0001), with two interfaces", "formula": "Ga139Ti29H18N145O58", "method": "Quenched from the melt with the learned potential PET-MAD, and partly relaxed in r²SCAN with the channel's inner planes held. The barriers use this stack's line-up, HSE06 edges for the channel, and dielectric-dependent PBE0 edges for the vibrating glass. The channel is two mirrored halves, whose backs are capped with hydrogen and face each other across a gap.", "check_against_measurements": {"summary": "Barriers for holes were compared with 18 photoemission values from three groups, mostly of simple oxides on GaN. A change of insulator within one group's values was 0.63 eV off, against 1.03 eV for predicting no change, but among the metal oxides alone it was hardly better than predicting no change. Barriers for electrons failed the same check (1.6 eV off, no better than no change), and oxynitrides, the interface's own dipole and the other properties are unchecked.", "properties": {"barrier for holes": {"bar": "missed, with an error in a change of 0.63 eV, where 0.5 was allowed and predicting no change gives 1.03", "least_change_taken_as_resolved": "0.65 eV"}}, "failed": {"barrier for electrons": "an error in a change of 1.63 eV, against a bar of 0.50 and 1.60 for predicting no change"}}, "known_limit": "Against 12 measured cases on GaN and SiC, ten of this method's conduction edges were within about 0.8 eV, as often high as low. MgO's was about 3 eV too low, and that of an oxide of Al and Ti 1.5 eV too high. So a change in the barrier for electrons between insulators was no better than predicting none.", "caveats": ["By our own rule, a cell is partly crystallised if its cations' strongest Bragg peak is over half a perfect crystal's. Glassy ones have 0.15 to 0.4 of it, and some lie between.", "The hybrid's gaps of these glasses can miss those of real films by about 2 eV either way. Silica's is 9.9 eV against a measured 8.9 (Afanas'ev and Stesmans, 2000), and MgO's barriers on GaN are 2.3 eV for holes and 0.1 for electrons, against a measured 1.2 and 2.8 (Supardan and colleagues, 2019)."], "against_photoemission": "This very pair wasn't compared. In the check's TiO₂ on GaN, the insulator's conduction edge over the channel's valence edge is 0.53 eV above one group's measured value, and the barrier for holes is 0.34 eV above one group's measured value. Nitrogen moves the valence edge, and this design may miss by another amount.", "quench_ps": 14.4, "partly_crystallised": false, "strongest_bragg_peak_of_the_cations": 0.322, "barriers_ev": {"electrons": 0.512, "holes": -0.025}, "r2scan_gap_at_one_k_point_ev": 1.746, "largest_force_left_ev_angstrom": 0.142, "structure_from_learned_potential": {"lattice_angstrom": [[9.567, 5.524, 0.0], [-9.567, 5.524, 0.0], [0.0, 0.0, 46.391]], "sites_fractional": [["Ga", 0.0004, 0.5041, 0.605], ["Ga", 0.1662, 0.8363, 0.605], ["Ga", 0.0016, 0.0048, 0.6054], ["Ga", 0.1679, 0.3364, 0.6049], ["Ga", 0.3316, 0.6686, 0.602], ["Ga", 0.3369, 0.1711, 0.6054], ["Ga", 0.501, 0.5058, 0.6028], ["Ga", 0.6707, 0.8384, 0.6025], ["Ga", 0.4981, 0.0038, 0.6049], ["Ga", 0.6676, 0.336, 0.6074], ["Ga", 0.833, 0.6677, 0.6039], ["Ga", 0.8344, 0.1708, 0.6051], ["N", 0.165, 0.6701, 0.5899], ["N", 0.3325, 0.0031, 0.5907], ["N", 0.1692, 0.1695, 0.5915], ["N", 0.3324, 0.5017, 0.5899], ["N", 0.5013, 0.8376, 0.5915], ["N", 0.5028, 0.3378, 0.5917], ["N", 0.6678, 0.6709, 0.5897], ["N", 0.8373, 0.0067, 0.5905], ["N", 0.667, 0.1694, 0.5917], ["N", 0.8323, 0.4995, 0.5906], ["N", 0.9998, 0.8373, 0.5918], ["N", 0.0009, 0.3365, 0.5913], ["Ga", 0.1655, 0.6669, 0.5484], ["Ga", 0.3331, 0.0004, 0.5489], ["Ga", 0.1672, 0.1669, 0.5492], ["Ga", 0.3329, 0.4996, 0.5482], ["Ga", 0.5003, 0.8345, 0.5487], ["Ga", 0.5009, 0.3334, 0.5492], ["Ga", 0.6671, 0.667, 0.5481], ["Ga", 0.8347, 0.0016, 0.5486], ["Ga", 0.667, 0.1676, 0.5494], ["Ga", 0.8328, 0.4991, 0.549], ["Ga", 0.0001, 0.834, 0.5492], ["Ga", 0.0001, 0.3338, 0.5491], ["N", 0.0, 0.5, 0.535], ["N", 0.1667, 0.8333, 0.535], ["N", 0.0, 0.0, 0.535], ["N", 0.1667, 0.3333, 0.535], ["N", 0.3333, 0.6667, 0.535], ["N", 0.3333, 0.1667, 0.535], ["N", 0.5, 0.5, 0.535], ["N", 0.6667, 0.8333, 0.535], ["N", 0.5, 0.0, 0.535], ["N", 0.6667, 0.3333, 0.535], ["N", 0.8333, 0.6667, 0.535], ["N", 0.8333, 0.1667, 0.535], ["Ga", 0.0, 0.5, 0.4928], ["Ga", 0.1667, 0.8333, 0.4928], ["Ga", 0.0, 0.0, 0.4928], ["Ga", 0.1667, 0.3333, 0.4928], ["Ga", 0.3333, 0.6667, 0.4928], ["Ga", 0.3333, 0.1667, 0.4928], ["Ga", 0.5, 0.5, 0.4928], ["Ga", 0.6667, 0.8333, 0.4928], ["Ga", 0.5, 0.0, 0.4928], ["Ga", 0.6667, 0.3333, 0.4928], ["Ga", 0.8333, 0.6667, 0.4928], ["Ga", 0.8333, 0.1667, 0.4928], ["N", 0.1667, 0.6667, 0.479], ["N", 0.3333, 1.0, 0.479], ["N", 0.1667, 0.1667, 0.479], ["N", 0.3333, 0.5, 0.479], ["N", 0.5, 0.8333, 0.479], ["N", 0.5, 0.3333, 0.479], ["N", 0.6667, 0.6667, 0.479], ["N", 0.8333, 1.0, 0.479], ["N", 0.6667, 0.1667, 0.479], ["N", 0.8333, 0.5, 0.479], ["N", 0.0, 0.8333, 0.479], ["N", 1.0, 0.3333, 0.479], ["Ga", 0.1667, 0.6667, 0.4369], ["Ga", 0.3333, 1.0, 0.4369], ["Ga", 0.1667, 0.1667, 0.4369], ["Ga", 0.3333, 0.5, 0.4369], ["Ga", 0.5, 0.8333, 0.4369], ["Ga", 0.5, 0.3333, 0.4369], ["Ga", 0.6667, 0.6667, 0.4369], ["Ga", 0.8333, 1.0, 0.4369], ["Ga", 0.6667, 0.1667, 0.4369], ["Ga", 0.8333, 0.5, 0.4369], ["Ga", 0.0, 0.8333, 0.4369], ["Ga", 1.0, 0.3333, 0.4369], ["N", 0.0, 0.5, 0.4231], ["N", 0.1667, 0.8333, 0.4231], ["N", 0.0, 0.0, 0.4231], ["N", 0.1667, 0.3333, 0.4231], ["N", 0.3333, 0.6667, 0.4231], ["N", 0.3333, 0.1667, 0.4231], ["N", 0.5, 0.5, 0.4231], ["N", 0.6667, 0.8333, 0.4231], ["N", 0.5, 0.0, 0.4231], ["N", 0.6667, 0.3333, 0.4231], ["N", 0.8333, 0.6667, 0.4231], ["N", 0.8333, 0.1667, 0.4231], ["Ga", 0.0, 0.5, 0.3809], ["Ga", 0.1667, 0.8333, 0.3809], ["Ga", 0.0, 0.0, 0.3809], ["Ga", 0.1667, 0.3333, 0.3809], ["Ga", 0.3333, 0.6667, 0.3809], ["Ga", 0.3333, 0.1667, 0.3809], ["Ga", 0.5, 0.5, 0.3809], ["Ga", 0.6667, 0.8333, 0.3809], ["Ga", 0.5, 0.0, 0.3809], ["Ga", 0.6667, 0.3333, 0.3809], ["Ga", 0.8333, 0.6667, 0.3809], ["Ga", 0.8333, 0.1667, 0.3809], ["N", 0.1667, 0.6667, 0.3671], ["N", 0.3333, 1.0, 0.3671], ["N", 0.1667, 0.1667, 0.3671], ["N", 0.3333, 0.5, 0.3671], ["N", 0.5, 0.8333, 0.3671], ["N", 0.5, 0.3333, 0.3671], ["N", 0.6667, 0.6667, 0.3671], ["N", 0.8333, 1.0, 0.3671], ["N", 0.6667, 0.1667, 0.3671], ["N", 0.8333, 0.5, 0.3671], ["N", 0.0, 0.8333, 0.3671], ["N", 1.0, 0.3333, 0.3671], ["H", 0.3333, 1.0, 0.3451], ["H", 0.1667, 0.1667, 0.3451], ["H", 0.3333, 0.5, 0.3451], ["H", 0.5, 0.8333, 0.3451], ["H", 0.6667, 0.6667, 0.3451], ["H", 0.6667, 0.1667, 0.3451], ["H", 0.8333, 0.5, 0.3451], ["H", 0.0, 0.8333, 0.3451], ["H", 1.0, 0.3333, 0.3451], ["Ga", 0.9999, 0.4979, 0.0014], ["Ga", 0.1687, 0.8318, 0.9991], ["Ga", 0.998, 0.9985, 0.0011], ["Ga", 0.163, 0.3318, 0.0017], ["Ga", 0.336, 0.6649, 0.0017], ["Ga", 0.3285, 0.1664, 0.9981], ["Ga", 0.4998, 0.4989, 0.999], ["Ga", 0.666, 0.832, 0.9999], ["Ga", 0.4937, 0.997, 0.9988], ["Ga", 0.6632, 0.3329, 0.9995], ["Ga", 0.8306, 0.6627, 0.0002], ["Ga", 0.8315, 0.1651, 0.0037], ["N", 0.1672, 0.664, 0.0137], ["N", 0.3305, 0.9999, 0.0136], ["N", 0.1629, 0.163, 0.0144], ["N", 0.3357, 0.5002, 0.0148], ["N", 0.5012, 0.8352, 0.0135], ["N", 0.499, 0.3332, 0.0138], ["N", 0.6667, 0.667, 0.0136], ["N", 0.8304, 0.9974, 0.0144], ["N", 0.6614, 0.164, 0.0133], ["N", 0.8322, 0.4977, 0.0138], ["N", 0.9994, 0.8301, 0.0131], ["N", 0.9961, 0.3317, 0.0157], ["Ga", 0.1669, 0.6667, 0.0561], ["Ga", 0.333, 0.0006, 0.0555], ["Ga", 0.1671, 0.1661, 0.056], ["Ga", 0.3344, 0.5001, 0.0563], ["Ga", 0.5006, 0.8344, 0.0559], ["Ga", 0.4995, 0.3333, 0.0556], ["Ga", 0.6663, 0.6663, 0.0558], ["Ga", 0.833, 0.999, 0.0565], ["Ga", 0.6649, 0.1663, 0.0559], ["Ga", 0.8329, 0.4994, 0.056], ["Ga", 0.0003, 0.8327, 0.0556], ["Ga", 0.0003, 0.3336, 0.0571], ["N", 0.0, 0.5, 0.0698], ["N", 0.1667, 0.8333, 0.0698], ["N", 0.0, 0.0, 0.0698], ["N", 0.1667, 0.3333, 0.0698], ["N", 0.3333, 0.6667, 0.0698], ["N", 0.3333, 0.1667, 0.0698], ["N", 0.5, 0.5, 0.0698], ["N", 0.6667, 0.8333, 0.0698], ["N", 0.5, 0.0, 0.0698], ["N", 0.6667, 0.3333, 0.0698], ["N", 0.8333, 0.6667, 0.0698], ["N", 0.8333, 0.1667, 0.0698], ["Ga", 0.0, 0.5, 0.112], ["Ga", 0.1667, 0.8333, 0.112], ["Ga", 0.0, 0.0, 0.112], ["Ga", 0.1667, 0.3333, 0.112], ["Ga", 0.3333, 0.6667, 0.112], ["Ga", 0.3333, 0.1667, 0.112], ["Ga", 0.5, 0.5, 0.112], ["Ga", 0.6667, 0.8333, 0.112], ["Ga", 0.5, 0.0, 0.112], ["Ga", 0.6667, 0.3333, 0.112], ["Ga", 0.8333, 0.6667, 0.112], ["Ga", 0.8333, 0.1667, 0.112], ["N", 0.1667, 0.6667, 0.1258], ["N", 0.3333, 1.0, 0.1258], ["N", 0.1667, 0.1667, 0.1258], ["N", 0.3333, 0.5, 0.1258], ["N", 0.5, 0.8333, 0.1258], ["N", 0.5, 0.3333, 0.1258], ["N", 0.6667, 0.6667, 0.1258], ["N", 0.8333, 1.0, 0.1258], ["N", 0.6667, 0.1667, 0.1258], ["N", 0.8333, 0.5, 0.1258], ["N", 0.0, 0.8333, 0.1258], ["N", 1.0, 0.3333, 0.1258], ["Ga", 0.1667, 0.6667, 0.168], ["Ga", 0.3333, 1.0, 0.168], ["Ga", 0.1667, 0.1667, 0.168], ["Ga", 0.3333, 0.5, 0.168], ["Ga", 0.5, 0.8333, 0.168], ["Ga", 0.5, 0.3333, 0.168], ["Ga", 0.6667, 0.6667, 0.168], ["Ga", 0.8333, 1.0, 0.168], ["Ga", 0.6667, 0.1667, 0.168], ["Ga", 0.8333, 0.5, 0.168], ["Ga", 0.0, 0.8333, 0.168], ["Ga", 1.0, 0.3333, 0.168], ["N", 0.0, 0.5, 0.1818], ["N", 0.1667, 0.8333, 0.1818], ["N", 0.0, 0.0, 0.1818], ["N", 0.1667, 0.3333, 0.1818], ["N", 0.3333, 0.6667, 0.1818], ["N", 0.3333, 0.1667, 0.1818], ["N", 0.5, 0.5, 0.1818], ["N", 0.6667, 0.8333, 0.1818], ["N", 0.5, 0.0, 0.1818], ["N", 0.6667, 0.3333, 0.1818], ["N", 0.8333, 0.6667, 0.1818], ["N", 0.8333, 0.1667, 0.1818], ["Ga", 0.0, 0.5, 0.2239], ["Ga", 0.1667, 0.8333, 0.2239], ["Ga", 0.0, 0.0, 0.2239], ["Ga", 0.1667, 0.3333, 0.2239], ["Ga", 0.3333, 0.6667, 0.2239], ["Ga", 0.3333, 0.1667, 0.2239], ["Ga", 0.5, 0.5, 0.2239], ["Ga", 0.6667, 0.8333, 0.2239], ["Ga", 0.5, 0.0, 0.2239], ["Ga", 0.6667, 0.3333, 0.2239], ["Ga", 0.8333, 0.6667, 0.2239], ["Ga", 0.8333, 0.1667, 0.2239], ["N", 0.1667, 0.6667, 0.2377], ["N", 0.3333, 1.0, 0.2377], ["N", 0.1667, 0.1667, 0.2377], ["N", 0.3333, 0.5, 0.2377], ["N", 0.5, 0.8333, 0.2377], ["N", 0.5, 0.3333, 0.2377], ["N", 0.6667, 0.6667, 0.2377], ["N", 0.8333, 1.0, 0.2377], ["N", 0.6667, 0.1667, 0.2377], ["N", 0.8333, 0.5, 0.2377], ["N", 0.0, 0.8333, 0.2377], ["N", 1.0, 0.3333, 0.2377], ["H", 0.3333, 1.0, 0.2597], ["H", 0.1667, 0.1667, 0.2597], ["H", 0.3333, 0.5, 0.2597], ["H", 0.5, 0.8333, 0.2597], ["H", 0.6667, 0.6667, 0.2597], ["H", 0.6667, 0.1667, 0.2597], ["H", 0.8333, 0.5, 0.2597], ["H", 0.0, 0.8333, 0.2597], ["H", 1.0, 0.3333, 0.2597], ["N", 0.804, 0.6374, 0.6438], ["O", 0.364, 0.6972, 0.8459], ["O", 0.6433, 0.5333, 0.794], ["O", 0.4636, 0.988, 0.9585], ["Ga", 0.6246, 0.6419, 0.8801], ["O", 0.003, 0.0337, 0.6461], ["O", 0.6987, 0.2517, 0.861], ["O", 0.3969, 0.7863, 0.7357], ["N", 0.1999, 0.2209, 0.7444], ["N", 0.1663, 0.3352, 0.9626], ["O", 0.8275, 0.1592, 0.962], ["Ti", 0.2645, 0.9675, 0.796], ["Ti", 0.5974, 0.3318, 0.8811], ["O", 0.5128, 0.1951, 0.9058], ["Ga", 0.3695, 0.3864, 0.7301], ["N", 0.3546, 0.3586, 0.6885], ["Ga", 0.4801, 0.1582, 0.9443], ["Ti", 0.0182, 0.3557, 0.6696], ["O", 0.0799, 0.1688, 0.8114], ["Ga", 0.6671, 0.5022, 0.9404], ["O", 0.9369, 0.61, 0.6982], ["Ga", 0.5095, 0.1671, 0.7342], ["O", 0.1398, 0.8969, 0.8252], ["O", 0.0988, 0.603, 0.7435], ["Ga", 0.2388, 0.7936, 0.7423], ["O", 0.7536, 0.1267, 0.8056], ["O", 0.1971, 0.6123, 0.9154], ["O", 0.8679, 0.3483, 0.6926], ["N", 0.3362, 0.1818, 0.9579], ["O", 0.8072, 0.8196, 0.6874], ["O", 0.7092, 0.8546, 0.642], ["O", 0.8287, 0.6507, 0.9593], ["O", 0.497, 0.5325, 0.6427], ["O", 0.8977, 0.1517, 0.8573], ["N", 0.5022, 0.7259, 0.7936], ["N", 0.5013, 0.6949, 0.901], ["O", 0.513, 0.1658, 0.6932], ["Ga", 0.1639, 0.4688, 0.9407], ["Ti", 0.8285, 0.9866, 0.6671], ["Ti", 0.3002, 0.8002, 0.9384], ["O", 0.3002, 0.5052, 0.7459], ["Ti", 0.9229, 0.7657, 0.7137], ["N", 0.9765, 0.336, 0.7507], ["O", 0.5429, 0.5908, 0.8427], ["Ga", 0.6446, 0.6946, 0.8099], ["N", 0.9965, 0.8194, 0.9087], ["O", 0.785, 0.444, 0.7462], ["O", 0.224, 0.0617, 0.6926], ["N", 0.002, 0.5133, 0.6465], ["Ti", 0.2938, 0.5478, 0.889], ["Ti", 0.9974, 0.8191, 0.9452], ["O", 0.9262, 0.0576, 0.9108], ["O", 0.8553, 0.307, 0.9084], ["O", 0.671, 0.0039, 0.686], ["O", 0.6203, 0.2781, 0.808], ["Ti", 0.9296, 0.4615, 0.7268], ["Ti", 0.6689, 0.5203, 0.7542], ["Ti", 0.8298, 0.5037, 0.6645], ["Ga", 0.953, 0.9285, 0.8876], ["Ga", 0.804, 0.8806, 0.7459], ["Ga", 0.5007, 0.3148, 0.6717], ["Ti", 0.2199, 0.2055, 0.7847], ["N", 0.1639, 0.8123, 0.9581], ["O", 0.6266, 0.8256, 0.732], ["N", 0.6265, 0.9879, 0.8565], ["Ga", 0.0147, 0.1934, 0.7326], ["N", 0.175, 0.3411, 0.6463], ["N", 0.2899, 0.4219, 0.912], ["O", 0.8311, 0.1668, 0.6462], ["O", 0.4909, 0.0239, 0.6448], ["Ga", 0.4683, 0.6758, 0.7537], ["O", 0.3417, 0.1715, 0.646], ["O", 0.3336, 0.8414, 0.6882], ["N", 0.8649, 0.06, 0.7565], ["O", 0.6651, 0.8361, 0.9582], ["N", 0.2152, 0.4104, 0.8553], ["Ga", 0.1473, 0.4889, 0.7645], ["Ti", 0.1599, 0.1836, 0.6705], ["Ti", 0.5069, 0.3499, 0.8135], ["O", 0.3545, 0.3914, 0.8019], ["O", 0.4837, 0.3208, 0.8517], ["Ti", 0.8009, 0.1753, 0.7664], ["O", 0.3584, 0.6843, 0.9606], ["Ti", 0.1874, 0.6797, 0.6629], ["N", 0.6582, 0.5076, 0.8992], ["O", 0.2211, 0.5569, 0.801], ["N", 0.8192, 0.862, 0.8144], ["O", 0.9909, 0.467, 0.9606], ["Ti", 0.5173, 0.837, 0.7028], ["O", 0.5371, 0.5589, 0.7397], ["O", 0.7675, 0.8315, 0.8736], ["O", 0.2496, 0.7988, 0.7834], ["O", 0.9857, 0.9612, 0.7231], ["O", 0.3805, 0.8824, 0.9034], ["N", 0.5093, 0.5094, 0.9574], ["Ti", 0.3339, 0.5181, 0.8266], ["Ti", 0.3736, 0.771, 0.8095], ["Ti", 0.617, 0.1254, 0.8256], ["N", 0.1861, 0.8391, 0.646], ["Ti", 0.5305, 0.8784, 0.8893], ["O", 0.4885, 0.6789, 0.685], ["Ga", 0.6576, 0.1555, 0.6659], ["O", 0.0562, 0.0407, 0.857], ["N", 0.6703, 0.3318, 0.9569], ["Ti", 0.6709, 0.653, 0.6659], ["Ti", 0.3371, 0.4975, 0.6679], ["O", 0.9516, 0.9623, 0.9614], ["N", 0.8127, 0.7125, 0.7458], ["O", 0.3366, 0.0192, 0.7472], ["O", 0.3601, 0.1716, 0.8005], ["Ga", 0.7702, 0.9545, 0.8426], ["Ga", 0.0898, 0.2232, 0.8508], ["Ti", 0.8238, 0.0073, 0.9417], ["Ti", 0.8315, 0.3203, 0.9456], ["N", 0.6662, 0.3267, 0.6493], ["Ga", 0.5104, 0.6691, 0.9418], ["O", 0.3091, 0.654, 0.6419], ["O", 0.6751, 0.0127, 0.9121], ["Ti", 0.0191, 0.9633, 0.8156], ["O", 0.172, 0.5083, 0.687], ["N", 0.015, 0.1879, 0.6911], ["O", 0.6549, 0.5077, 0.6876], ["O", 0.5034, 0.3257, 0.7445], ["N", 0.1217, 0.0021, 0.779], ["O", 0.1081, 0.831, 0.7269], ["Ga", 0.3202, 0.3332, 0.9445], ["O", 0.4413, 0.9747, 0.8148], ["Ti", 0.323, 0.9862, 0.6674], ["Ti", 0.1708, 0.0272, 0.7329], ["Ti", 0.7708, 0.1556, 0.8819], ["O", 0.6462, 0.1367, 0.7469]]}, "structure_after_r2scan": {"lattice_angstrom": [[9.567, 5.524, 0.0], [-9.567, 5.524, 0.0], [0.0, 0.0, 46.391]], "sites_fractional": [["Ga", 0.0022, 0.5033, 0.6053], ["Ga", 0.1683, 0.8358, 0.6052], ["Ga", 0.0029, 0.0044, 0.6054], ["Ga", 0.1697, 0.3356, 0.6053], ["Ga", 0.3332, 0.6678, 0.6021], ["Ga", 0.3382, 0.1698, 0.6056], ["Ga", 0.502, 0.5051, 0.603], ["Ga", 0.6719, 0.8374, 0.6028], ["Ga", 0.4999, 0.0033, 0.605], ["Ga", 0.6688, 0.3345, 0.6075], ["Ga", 0.8342, 0.6668, 0.6042], ["Ga", 0.836, 0.1698, 0.6053], ["N", 0.1668, 0.6696, 0.59], ["N", 0.3345, 0.0026, 0.5908], ["N", 0.1707, 0.1688, 0.5915], ["N", 0.3339, 0.5012, 0.5899], ["N", 0.5028, 0.837, 0.5915], ["N", 0.504, 0.3371, 0.5919], ["N", 0.669, 0.67, 0.5898], ["N", 0.8383, 0.0057, 0.5905], ["N", 0.6686, 0.1685, 0.5916], ["N", 0.8337, 0.4989, 0.5908], ["N", 0.0013, 0.8368, 0.5919], ["N", 0.0026, 0.3356, 0.5915], ["Ga", 0.1656, 0.6669, 0.5485], ["Ga", 0.3333, 0.0004, 0.549], ["Ga", 0.1674, 0.167, 0.5493], ["Ga", 0.3329, 0.4994, 0.5483], ["Ga", 0.5005, 0.8345, 0.5488], ["Ga", 0.501, 0.3334, 0.5494], ["Ga", 0.6672, 0.6669, 0.5483], ["Ga", 0.8348, 0.0017, 0.5487], ["Ga", 0.6672, 0.1675, 0.5495], ["Ga", 0.833, 0.4991, 0.5492], ["Ga", 0.0003, 0.834, 0.5493], ["Ga", 0.0003, 0.3338, 0.5493], ["N", 0.0, 0.5, 0.535], ["N", 0.1667, 0.8333, 0.535], ["N", 0.0, 0.0, 0.535], ["N", 0.1667, 0.3333, 0.535], ["N", 0.3333, 0.6667, 0.535], ["N", 0.3333, 0.1667, 0.535], ["N", 0.5, 0.5, 0.535], ["N", 0.6667, 0.8333, 0.535], ["N", 0.5, 0.0, 0.535], ["N", 0.6667, 0.3333, 0.535], ["N", 0.8333, 0.6667, 0.535], ["N", 0.8333, 0.1667, 0.535], ["Ga", 0.0, 0.5, 0.4928], ["Ga", 0.1667, 0.8333, 0.4928], ["Ga", 0.0, 0.0, 0.4928], ["Ga", 0.1667, 0.3333, 0.4928], ["Ga", 0.3333, 0.6667, 0.4928], ["Ga", 0.3333, 0.1667, 0.4928], ["Ga", 0.5, 0.5, 0.4928], ["Ga", 0.6667, 0.8333, 0.4928], ["Ga", 0.5, 0.0, 0.4928], ["Ga", 0.6667, 0.3333, 0.4928], ["Ga", 0.8333, 0.6667, 0.4928], ["Ga", 0.8333, 0.1667, 0.4928], ["N", 0.1667, 0.6667, 0.479], ["N", 0.3333, 1.0, 0.479], ["N", 0.1667, 0.1667, 0.479], ["N", 0.3333, 0.5, 0.479], ["N", 0.5, 0.8333, 0.479], ["N", 0.5, 0.3333, 0.479], ["N", 0.6667, 0.6667, 0.479], ["N", 0.8333, 1.0, 0.479], ["N", 0.6667, 0.1667, 0.479], ["N", 0.8333, 0.5, 0.479], ["N", 0.0, 0.8333, 0.479], ["N", 1.0, 0.3333, 0.479], ["Ga", 0.1667, 0.6667, 0.4369], ["Ga", 0.3333, 1.0, 0.4369], ["Ga", 0.1667, 0.1667, 0.4369], ["Ga", 0.3333, 0.5, 0.4369], ["Ga", 0.5, 0.8333, 0.4369], ["Ga", 0.5, 0.3333, 0.4369], ["Ga", 0.6667, 0.6667, 0.4369], ["Ga", 0.8333, 1.0, 0.4369], ["Ga", 0.6667, 0.1667, 0.4369], ["Ga", 0.8333, 0.5, 0.4369], ["Ga", 0.0, 0.8333, 0.4369], ["Ga", 1.0, 0.3333, 0.4369], ["N", 0.0, 0.5, 0.4231], ["N", 0.1667, 0.8333, 0.4231], ["N", 0.0, 0.0, 0.4231], ["N", 0.1667, 0.3333, 0.4231], ["N", 0.3333, 0.6667, 0.4231], ["N", 0.3333, 0.1667, 0.4231], ["N", 0.5, 0.5, 0.4231], ["N", 0.6667, 0.8333, 0.4231], ["N", 0.5, 0.0, 0.4231], ["N", 0.6667, 0.3333, 0.4231], ["N", 0.8333, 0.6667, 0.4231], ["N", 0.8333, 0.1667, 0.4231], ["Ga", 0.0, 0.5, 0.3809], ["Ga", 0.1667, 0.8333, 0.3809], ["Ga", 0.0, 0.0, 0.3809], ["Ga", 0.1667, 0.3333, 0.3809], ["Ga", 0.3333, 0.6667, 0.3809], ["Ga", 0.3333, 0.1667, 0.3809], ["Ga", 0.5, 0.5, 0.3809], ["Ga", 0.6667, 0.8333, 0.3809], ["Ga", 0.5, 0.0, 0.3809], ["Ga", 0.6667, 0.3333, 0.3809], ["Ga", 0.8333, 0.6667, 0.3809], ["Ga", 0.8333, 0.1667, 0.3809], ["N", 0.1667, 0.6667, 0.3671], ["N", 0.3333, 1.0, 0.3671], ["N", 0.1667, 0.1667, 0.3671], ["N", 0.3333, 0.5, 0.3671], ["N", 0.5, 0.8333, 0.3671], ["N", 0.5, 0.3333, 0.3671], ["N", 0.6667, 0.6667, 0.3671], ["N", 0.8333, 1.0, 0.3671], ["N", 0.6667, 0.1667, 0.3671], ["N", 0.8333, 0.5, 0.3671], ["N", 0.0, 0.8333, 0.3671], ["N", 1.0, 0.3333, 0.3671], ["H", 0.3333, 1.0, 0.3451], ["H", 0.1667, 0.1667, 0.3451], ["H", 0.3333, 0.5, 0.3451], ["H", 0.5, 0.8333, 0.3451], ["H", 0.6667, 0.6667, 0.3451], ["H", 0.6667, 0.1667, 0.3451], ["H", 0.8333, 0.5, 0.3451], ["H", 0.0, 0.8333, 0.3451], ["H", 1.0, 0.3333, 0.3451], ["Ga", 0.9983, 0.4965, 0.0012], ["Ga", 0.1685, 0.8307, 0.9989], ["Ga", 0.9965, 0.9971, 0.0005], ["Ga", 0.1616, 0.3301, 0.0013], ["Ga", 0.3346, 0.6633, 0.0014], ["Ga", 0.3276, 0.1646, 0.9978], ["Ga", 0.4988, 0.4974, 0.9989], ["Ga", 0.665, 0.8304, 0.9995], ["Ga", 0.4927, 0.9951, 0.9984], ["Ga", 0.662, 0.3309, 0.9992], ["Ga", 0.8288, 0.6607, 0.0001], ["Ga", 0.8306, 0.1635, 0.0034], ["N", 0.1664, 0.6626, 0.0136], ["N", 0.3301, 0.9986, 0.0136], ["N", 0.1618, 0.1615, 0.0142], ["N", 0.3346, 0.4988, 0.0146], ["N", 0.5003, 0.8335, 0.0133], ["N", 0.4983, 0.3319, 0.0137], ["N", 0.6657, 0.6659, 0.0135], ["N", 0.8294, 0.996, 0.0142], ["N", 0.6606, 0.1624, 0.0131], ["N", 0.8311, 0.4962, 0.0137], ["N", 0.9984, 0.8287, 0.0128], ["N", 0.9949, 0.3306, 0.0155], ["Ga", 0.1668, 0.6665, 0.0559], ["Ga", 0.333, 0.0005, 0.0554], ["Ga", 0.1669, 0.1659, 0.0558], ["Ga", 0.3343, 0.5001, 0.0562], ["Ga", 0.5005, 0.8343, 0.0557], ["Ga", 0.4995, 0.3332, 0.0554], ["Ga", 0.6661, 0.6663, 0.0557], ["Ga", 0.8329, 0.9989, 0.0564], ["Ga", 0.6647, 0.1662, 0.0557], ["Ga", 0.8326, 0.4992, 0.0559], ["Ga", 0.0002, 0.8327, 0.0554], ["Ga", 0.0001, 0.3335, 0.0569], ["N", 0.0, 0.5, 0.0698], ["N", 0.1667, 0.8333, 0.0698], ["N", 0.0, 0.0, 0.0698], ["N", 0.1667, 0.3333, 0.0698], ["N", 0.3333, 0.6667, 0.0698], ["N", 0.3333, 0.1667, 0.0698], ["N", 0.5, 0.5, 0.0698], ["N", 0.6667, 0.8333, 0.0698], ["N", 0.5, 0.0, 0.0698], ["N", 0.6667, 0.3333, 0.0698], ["N", 0.8333, 0.6667, 0.0698], ["N", 0.8333, 0.1667, 0.0698], ["Ga", 0.0, 0.5, 0.112], ["Ga", 0.1667, 0.8333, 0.112], ["Ga", 0.0, 0.0, 0.112], ["Ga", 0.1667, 0.3333, 0.112], ["Ga", 0.3333, 0.6667, 0.112], ["Ga", 0.3333, 0.1667, 0.112], ["Ga", 0.5, 0.5, 0.112], ["Ga", 0.6667, 0.8333, 0.112], ["Ga", 0.5, 0.0, 0.112], ["Ga", 0.6667, 0.3333, 0.112], ["Ga", 0.8333, 0.6667, 0.112], ["Ga", 0.8333, 0.1667, 0.112], ["N", 0.1667, 0.6667, 0.1258], ["N", 0.3333, 1.0, 0.1258], ["N", 0.1667, 0.1667, 0.1258], ["N", 0.3333, 0.5, 0.1258], ["N", 0.5, 0.8333, 0.1258], ["N", 0.5, 0.3333, 0.1258], ["N", 0.6667, 0.6667, 0.1258], ["N", 0.8333, 1.0, 0.1258], ["N", 0.6667, 0.1667, 0.1258], ["N", 0.8333, 0.5, 0.1258], ["N", 0.0, 0.8333, 0.1258], ["N", 1.0, 0.3333, 0.1258], ["Ga", 0.1667, 0.6667, 0.168], ["Ga", 0.3333, 1.0, 0.168], ["Ga", 0.1667, 0.1667, 0.168], ["Ga", 0.3333, 0.5, 0.168], ["Ga", 0.5, 0.8333, 0.168], ["Ga", 0.5, 0.3333, 0.168], ["Ga", 0.6667, 0.6667, 0.168], ["Ga", 0.8333, 1.0, 0.168], ["Ga", 0.6667, 0.1667, 0.168], ["Ga", 0.8333, 0.5, 0.168], ["Ga", 0.0, 0.8333, 0.168], ["Ga", 1.0, 0.3333, 0.168], ["N", 0.0, 0.5, 0.1818], ["N", 0.1667, 0.8333, 0.1818], ["N", 0.0, 0.0, 0.1818], ["N", 0.1667, 0.3333, 0.1818], ["N", 0.3333, 0.6667, 0.1818], ["N", 0.3333, 0.1667, 0.1818], ["N", 0.5, 0.5, 0.1818], ["N", 0.6667, 0.8333, 0.1818], ["N", 0.5, 0.0, 0.1818], ["N", 0.6667, 0.3333, 0.1818], ["N", 0.8333, 0.6667, 0.1818], ["N", 0.8333, 0.1667, 0.1818], ["Ga", 0.0, 0.5, 0.2239], ["Ga", 0.1667, 0.8333, 0.2239], ["Ga", 0.0, 0.0, 0.2239], ["Ga", 0.1667, 0.3333, 0.2239], ["Ga", 0.3333, 0.6667, 0.2239], ["Ga", 0.3333, 0.1667, 0.2239], ["Ga", 0.5, 0.5, 0.2239], ["Ga", 0.6667, 0.8333, 0.2239], ["Ga", 0.5, 0.0, 0.2239], ["Ga", 0.6667, 0.3333, 0.2239], ["Ga", 0.8333, 0.6667, 0.2239], ["Ga", 0.8333, 0.1667, 0.2239], ["N", 0.1667, 0.6667, 0.2377], ["N", 0.3333, 1.0, 0.2377], ["N", 0.1667, 0.1667, 0.2377], ["N", 0.3333, 0.5, 0.2377], ["N", 0.5, 0.8333, 0.2377], ["N", 0.5, 0.3333, 0.2377], ["N", 0.6667, 0.6667, 0.2377], ["N", 0.8333, 1.0, 0.2377], ["N", 0.6667, 0.1667, 0.2377], ["N", 0.8333, 0.5, 0.2377], ["N", 0.0, 0.8333, 0.2377], ["N", 1.0, 0.3333, 0.2377], ["H", 0.3333, 1.0, 0.2597], ["H", 0.1667, 0.1667, 0.2597], ["H", 0.3333, 0.5, 0.2597], ["H", 0.5, 0.8333, 0.2597], ["H", 0.6667, 0.6667, 0.2597], ["H", 0.6667, 0.1667, 0.2597], ["H", 0.8333, 0.5, 0.2597], ["H", 0.0, 0.8333, 0.2597], ["H", 1.0, 0.3333, 0.2597], ["N", 0.8095, 0.6367, 0.6441], ["O", 0.3661, 0.6919, 0.8461], ["O", 0.6463, 0.5264, 0.7941], ["O", 0.4607, 0.9836, 0.9583], ["Ga", 0.6255, 0.6384, 0.8803], ["O", 0.0046, 0.0318, 0.6458], ["O", 0.6975, 0.243, 0.8608], ["O", 0.3997, 0.7803, 0.7355], ["N", 0.2042, 0.2157, 0.7444], ["N", 0.162, 0.3323, 0.9622], ["O", 0.8243, 0.1549, 0.9619], ["Ti", 0.2638, 0.9581, 0.7962], ["Ti", 0.5983, 0.3262, 0.8808], ["O", 0.5075, 0.1905, 0.9054], ["Ga", 0.3731, 0.382, 0.7305], ["N", 0.3582, 0.3545, 0.6885], ["Ga", 0.477, 0.154, 0.944], ["Ti", 0.0238, 0.3517, 0.67], ["O", 0.0819, 0.1626, 0.8112], ["Ga", 0.6643, 0.4966, 0.9403], ["O", 0.9398, 0.6061, 0.6982], ["Ga", 0.5133, 0.162, 0.7345], ["O", 0.1401, 0.8894, 0.8254], ["O", 0.1035, 0.5976, 0.743], ["Ga", 0.2423, 0.7886, 0.7422], ["O", 0.7513, 0.1119, 0.8053], ["O", 0.1952, 0.6115, 0.9149], ["O", 0.8728, 0.3452, 0.6929], ["N", 0.3319, 0.1761, 0.9575], ["O", 0.8103, 0.8178, 0.6874], ["O", 0.7113, 0.8492, 0.642], ["O", 0.8251, 0.6467, 0.9594], ["O", 0.5004, 0.531, 0.6428], ["O", 0.9001, 0.1483, 0.8567], ["N", 0.5056, 0.7204, 0.7938], ["N", 0.5011, 0.6905, 0.9008], ["O", 0.5161, 0.1621, 0.6933], ["Ga", 0.1676, 0.4741, 0.9414], ["Ti", 0.8317, 0.981, 0.6672], ["Ti", 0.2968, 0.7974, 0.9377], ["O", 0.3023, 0.5004, 0.7459], ["Ti", 0.9265, 0.7615, 0.714], ["N", 0.9793, 0.331, 0.751], ["O", 0.5445, 0.5882, 0.8429], ["Ga", 0.6486, 0.6884, 0.8101], ["N", 0.9939, 0.8163, 0.9091], ["O", 0.7866, 0.4371, 0.7463], ["O", 0.2256, 0.0581, 0.6925], ["N", 0.0055, 0.5111, 0.6466], ["Ti", 0.2934, 0.5451, 0.8888], ["Ti", 0.9933, 0.8151, 0.9456], ["O", 0.9253, 0.0555, 0.9104], ["O", 0.8482, 0.3016, 0.9082], ["O", 0.6745, 0.0004, 0.6856], ["O", 0.6248, 0.2695, 0.8071], ["Ti", 0.9324, 0.4564, 0.727], ["Ti", 0.6721, 0.5144, 0.7543], ["Ti", 0.8366, 0.5034, 0.6644], ["Ga", 0.9521, 0.9255, 0.8874], ["Ga", 0.8079, 0.8759, 0.7464], ["Ga", 0.5057, 0.3122, 0.6722], ["Ti", 0.2224, 0.1989, 0.7849], ["N", 0.1615, 0.8108, 0.9579], ["O", 0.6306, 0.8213, 0.732], ["N", 0.6281, 0.9826, 0.8562], ["Ga", 0.0208, 0.1912, 0.733], ["N", 0.1789, 0.3393, 0.6464], ["N", 0.2902, 0.4231, 0.9126], ["O", 0.835, 0.1664, 0.6461], ["O", 0.4946, 0.0228, 0.6448], ["Ga", 0.4709, 0.6705, 0.7538], ["O", 0.3435, 0.1679, 0.6459], ["O", 0.3367, 0.838, 0.688], ["N", 0.8703, 0.0559, 0.7562], ["O", 0.6625, 0.8318, 0.9581], ["N", 0.2203, 0.4055, 0.8552], ["Ga", 0.1499, 0.4838, 0.7649], ["Ti", 0.1648, 0.1798, 0.6706], ["Ti", 0.5109, 0.3401, 0.8125], ["O", 0.3576, 0.3846, 0.8018], ["O", 0.4891, 0.317, 0.8508], ["Ti", 0.8022, 0.1674, 0.7666], ["O", 0.3524, 0.6777, 0.9603], ["Ti", 0.1922, 0.6785, 0.6633], ["N", 0.6578, 0.502, 0.8991], ["O", 0.2255, 0.552, 0.8012], ["N", 0.8222, 0.8564, 0.8141], ["O", 0.9879, 0.4633, 0.9605], ["Ti", 0.523, 0.8347, 0.7032], ["O", 0.5406, 0.5541, 0.7399], ["O", 0.7675, 0.8279, 0.8734], ["O", 0.2502, 0.7917, 0.7832], ["O", 0.9894, 0.9553, 0.7231], ["O", 0.381, 0.8806, 0.9031], ["N", 0.5071, 0.5051, 0.9574], ["Ti", 0.3406, 0.5115, 0.8267], ["Ti", 0.3734, 0.761, 0.8096], ["Ti", 0.6161, 0.1146, 0.8255], ["N", 0.1898, 0.8368, 0.646], ["Ti", 0.5291, 0.8731, 0.8889], ["O", 0.4914, 0.6761, 0.6849], ["Ga", 0.6628, 0.1546, 0.6659], ["O", 0.0573, 0.0353, 0.8569], ["N", 0.6674, 0.3266, 0.9567], ["Ti", 0.6734, 0.6503, 0.666], ["Ti", 0.3402, 0.4942, 0.6683], ["O", 0.9496, 0.9593, 0.961], ["N", 0.8153, 0.7072, 0.7459], ["O", 0.3397, 0.0127, 0.7468], ["O", 0.3622, 0.1631, 0.8001], ["Ga", 0.7717, 0.9504, 0.8418], ["Ga", 0.0924, 0.2187, 0.8505], ["Ti", 0.8194, 0.0036, 0.9409], ["Ti", 0.83, 0.3163, 0.9454], ["N", 0.6702, 0.3252, 0.6493], ["Ga", 0.5071, 0.6641, 0.9415], ["O", 0.3115, 0.652, 0.6418], ["O", 0.6738, 0.0069, 0.9121], ["Ti", 0.0217, 0.9572, 0.8158], ["O", 0.1774, 0.5056, 0.6869], ["N", 0.0218, 0.1874, 0.6912], ["O", 0.659, 0.5064, 0.6875], ["O", 0.5074, 0.3204, 0.7449], ["N", 0.1231, 0.9943, 0.7786], ["O", 0.1115, 0.8258, 0.7268], ["Ga", 0.3175, 0.3297, 0.9448], ["O", 0.4411, 0.9655, 0.8148], ["Ti", 0.3273, 0.9841, 0.6677], ["Ti", 0.1747, 0.0222, 0.733], ["Ti", 0.7719, 0.149, 0.8816], ["O", 0.6489, 0.1279, 0.7463]]}, "definitions": "The barrier for holes is the channel's valence edge less the insulator's, and that for electrons is the insulator's conduction edge less the channel's. By our own rule, the glass's valence edge passes over one filled level for every 20 anions, which in oxides usually puts it 0.2 to 0.7 eV under the highest, and with nitrogen can put it further. Its conduction edge passes over up to as many empty levels that are spread over fewer than ten atoms.", "run_times": ["r²SCAN and HSE06 on the channel's crystal (4 atoms): 11 s on 16 vCPUs (Intel Xeon).", "melt, quench and vibrations of the glass with PET-MAD, 6 runs (115 atoms): 1,394 to 2,117 s each on 4 vCPUs (AMD EPYC, Intel Xeon).", "r²SCAN relaxation of the glass in the DFT code, 6 runs (115 atoms): 445 to 1,252 s each on 16 vCPUs (AMD EPYC, Intel Xeon).", "levels of the glass in the DFT code, once with HSE06 and twice with dielectric-dependent PBE0, 6 runs (115 atoms): 505 to 1,079 s each on 16 vCPUs (AMD EPYC, Intel Xeon).", "melt and quench of the insulator on the channel with PET-MAD, 10 runs (299 atoms): 1,449 to 1,948 s each on 16 vCPUs (AMD EPYC).", "r²SCAN relaxation of the stack in the DFT code, 10 runs (389 atoms): 359 to 1,301 s each on 16 vCPUs (AMD EPYC, Intel Xeon)."]}